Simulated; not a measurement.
{"material": "amorphous Si₈₆Y₁₄ oxynitride with 56% N", "family": "silicate glasses and oxynitrides", "design": {"base": "Si", "second": "Y", "second_percent": 14, "third": null, "third_percent": 0, "fourth": null, "fourth_percent": 0, "nitrogen": 56}, "nominal_atomic_percent": {"N": 33.67, "O": 26.45, "Si": 34.29, "Y": 5.58}, "method": "One cell of this glass, which learned potentials quenched from the melt and DFT then relaxed. One cell's values scatter about the glass's. Springs kept the hot anions from pairing. So fast a quench leaves more disorder than a real glass has, and the composition may really crystallise or unmix. VASP then calculated the cells in r²SCAN+rVV10 at one k-point, without spin. A cell counts as relaxed if no force is over 0.15 eV/Å. A learned potential proposes how the ions follow a strain or a field, and directions in which it slides are pinned. That can leave one cell's modulus a fifth too high. The moduli are Voigt's averages, an upper bound. Neighbours are counted within 1.32 times the cation's usual distance to its three nearest anions, and their means are over the cations. The mean bond length averages each kind of bond's median. The formation energy is from the elements' crystals and molecules, whose runs had their own cutoff and k-meshes, with no correction. The electrons' responses are plain r²SCAN's. The spectrum is of independent electrons on a finer mesh, with the empty bands raised by HSE06's shift. Tauc's line is fitted where α is 30,000 to 200,000 per cm, and no gap is given where it ends well below the cells' lowest transitions. The index is at 633 nm, from ε∞ in a finite field, with that spectrum's dispersion.", "check_against_measurements": {"summary": "Against measurements on dense films and bulk glasses of oxides and oxynitrides, this method's mean error, and its root-mean-square error in a change, were: density 1% low and 5% (45 cases); Young's modulus 18% low and 21% (29 cases); index 1% high and 3% (34 cases); dielectric constant κ 3% low and 37% (76 cases); Tauc gap 13% low and 23% (31 cases, and 1 with no value). Over amorphous materials of all sorts, they were 1% high and 2% for 50 bond lengths, and 1% high and 13% for 53 coordination numbers. No formation energy or thermal conductivity was compared.", "properties": {"density": {"bar": "met", "least_change_taken_as_resolved": "12%"}, "Young's modulus": {"bar": "missed, with an error in a change of 21% (23% among films), against a bar of 11% and 64% for predicting no change", "least_change_taken_as_resolved": "26%"}, "refractive index": {"bar": "missed, with an error in a change of 4.1% among films, against a bar of 3.5% and 19% for predicting no change", "least_change_taken_as_resolved": "7%"}, "dielectric constant κ": {"bar": "missed, with an error in a change of 37% (45% among films), against a bar of 15% and 90% for predicting no change", "least_change_taken_as_resolved": "57%"}, "Tauc gap": {"bar": "missed, with an error in a change of 23%, against a bar of 9% and 39% for predicting no change", "least_change_taken_as_resolved": "26%"}, "mean bond length": {"bar": "missed, with an error in a change of 2.7% among films, against a bar of 2% and 22% for predicting no change", "least_change_taken_as_resolved": "4%"}, "mean coordination number": {"bar": "missed, with an error in a change of 13% (15% among films), against a bar of 10% and 69% for predicting no change", "least_change_taken_as_resolved": "17%"}}}, "atoms_in_the_cell": {"N": 34, "O": 26, "Si": 34, "Y": 6}, "density_g_per_cm3": 3.254, "youngs_modulus_gpa": 161.068, "mean_coordination": 4.325, "mean_bond_length_angstrom": 1.849, "formation_energy_ev_per_atom": -1.951, "static_dielectric_constant": 8.862, "refractive_index": 1.89, "tauc_gap_ev": 4.806, "bulk_modulus_gpa": 118.193, "shear_modulus_gpa": 63.269, "electronic_dielectric_constant": 3.482, "hse06_gap_between_levels_at_gamma_ev": 4.296, "failures": [], "structure_from_the_learned_potential": {"cubic_cell_side_angstrom": 10.679, "positions_angstrom": {"N": [[5.793, 10.057, 1.076], [7.388, 1.015, 10.67], [7.994, 3.967, 1.351], [0.525, 7.097, 7.489], [5.547, 4.123, 1.543], [3.663, 3.924, 3.681], [3.437, 2.364, 6.026], [2.189, 4.989, 6.158], [4.086, 8.699, 2.553], [3.715, 9.961, 5.47], [9.387, 10.455, 5.155], [7.666, 8.477, 4.036], [8.551, 10.481, 2.379], [1.29, 0.686, 5.888], [5.137, 8.42, 7.893], [1.358, 3.472, 4.139], [10.528, 6.507, 4.716], [7.236, 9.603, 6.568], [4.909, 6.373, 3.15], [2.124, 2.625, 1.539], [7.26, 6.416, 0.038], [1.894, 3.793, 9.349], [9.786, 2.069, 1.16], [10.47, 6.769, 2.177], [10.307, 4.448, 6.299], [2.542, 10.546, 1.036], [6.388, 4.029, 3.982], [3.257, 0.739, 3.571], [1.406, 6.431, 10.266], [2.27, 5.626, 2.122], [0.996, 9.077, 9.383], [0.549, 0.739, 3.088], [9.643, 4.193, 3.324], [1.365, 1.224, 9.607]], "O": [[3.821, 5.081, 10.62], [3.953, 2.42, 10.374], [9.573, 2.804, 8.128], [9.604, 7.4, 9.745], [3.229, 7.344, 6.176], [9.891, 2.194, 5.092], [5.465, 8.058, 5.423], [10.457, 8.958, 3.508], [10.536, 10.385, 0.595], [6.709, 1.742, 2.597], [4.923, 5.178, 6.266], [7.582, 7.224, 7.966], [2.117, 7.688, 3.726], [7.457, 1.51, 6.476], [5.809, 10.301, 4.054], [3.006, 9.463, 7.769], [4.946, 0.076, 9.231], [3.348, 5.998, 8.365], [9.474, 0.032, 7.771], [0.017, 4.541, 0.857], [7.925, 6.189, 3.248], [3.906, 8.702, 10.403], [8.824, 5.135, 8.739], [6.143, 3.978, 9.835], [7.164, 9.384, 9.338], [7.604, 4.359, 6.575]], "Si": [[2.906, 0.842, 5.348], [4.149, 9.34, 8.913], [2.248, 2.499, 10.413], [8.404, 0.201, 6.537], [3.347, 7.018, 2.855], [8.984, 4.158, 7.434], [5.02, 4.694, 3.144], [6.943, 4.809, 0.35], [10.021, 0.61, 1.871], [4.025, 9.613, 1.091], [0.562, 5.929, 6.252], [0.04, 0.82, 4.749], [7.137, 0.51, 1.619], [2.761, 3.69, 5.129], [8.29, 6.565, 9.333], [4.195, 9.99, 3.821], [1.292, 10.361, 10.418], [3.524, 5.867, 6.775], [6.873, 3.335, 2.481], [0.489, 7.456, 9.206], [4.116, 8.659, 6.504], [4.75, 3.77, 0.012], [2.56, 5.32, 9.603], [6.565, 9.212, 5.047], [0.526, 7.551, 3.533], [6.802, 8.66, 7.923], [2.12, 1.022, 2.332], [10.449, 3.647, 4.703], [8.945, 9.525, 3.779], [9.503, 5.888, 3.349], [2.258, 3.948, 2.683], [0.844, 5.921, 1.127], [9.632, 3.615, 1.664], [6.309, 10.546, 10.121]], "Y": [[6.611, 7.673, 2.051], [0.75, 9.484, 7.219], [9.402, 1.296, 9.696], [6.769, 6.083, 5.246], [5.96, 2.934, 6.012], [1.148, 2.662, 7.598]]}}, "structure_relaxed_by_dft": {"cubic_cell_side_angstrom": 10.671, "positions_angstrom": {"N": [[5.772, 10.064, 1.078], [7.37, 1.026, 10.664], [7.995, 3.973, 1.334], [0.518, 7.09, 7.49], [5.542, 4.111, 1.542], [3.656, 3.92, 3.677], [3.428, 2.363, 6.021], [2.174, 4.981, 6.167], [4.071, 8.687, 2.545], [3.746, 9.956, 5.462], [9.37, 10.456, 5.145], [7.676, 8.449, 4.051], [8.545, 10.454, 2.366], [1.304, 0.659, 5.872], [5.137, 8.402, 7.885], [1.353, 3.482, 4.138], [10.499, 6.498, 4.724], [7.227, 9.607, 6.559], [4.903, 6.364, 3.156], [2.124, 2.622, 1.537], [7.242, 6.421, 0.031], [1.903, 3.798, 9.33], [9.784, 2.061, 1.157], [10.463, 6.756, 2.189], [10.291, 4.441, 6.305], [2.534, 10.533, 1.034], [6.385, 4.028, 3.978], [3.255, 0.732, 3.564], [1.409, 6.435, 10.266], [2.276, 5.626, 2.118], [1.001, 9.078, 9.365], [0.549, 0.738, 3.084], [9.612, 4.173, 3.327], [1.37, 1.229, 9.594]], "O": [[3.826, 5.082, 10.619], [3.954, 2.414, 10.36], [9.546, 2.801, 8.137], [9.598, 7.407, 9.748], [3.228, 7.337, 6.154], [9.905, 2.187, 5.117], [5.468, 8.049, 5.42], [10.456, 8.959, 3.519], [10.531, 10.372, 0.591], [6.732, 1.745, 2.604], [4.908, 5.17, 6.258], [7.601, 7.233, 7.95], [2.104, 7.679, 3.722], [7.446, 1.523, 6.488], [5.822, 10.275, 4.012], [3.005, 9.449, 7.749], [4.923, 0.067, 9.229], [3.351, 6.013, 8.361], [9.477, 0.038, 7.755], [0.03, 4.532, 0.869], [7.904, 6.181, 3.232], [3.896, 8.681, 10.395], [8.82, 5.136, 8.753], [6.137, 3.971, 9.815], [7.155, 9.395, 9.324], [7.593, 4.373, 6.586]], "Si": [[2.919, 0.836, 5.34], [4.143, 9.313, 8.901], [2.249, 2.504, 10.398], [8.396, 0.211, 6.528], [3.337, 7.0, 2.86], [8.974, 4.163, 7.443], [5.018, 4.684, 3.144], [6.943, 4.809, 0.335], [10.011, 0.6, 1.869], [4.015, 9.605, 1.084], [0.553, 5.924, 6.254], [0.048, 0.81, 4.743], [7.134, 0.508, 1.62], [2.761, 3.69, 5.125], [8.282, 6.573, 9.332], [4.2, 9.977, 3.807], [1.292, 10.359, 10.403], [3.509, 5.863, 6.769], [6.882, 3.339, 2.479], [0.489, 7.458, 9.207], [4.121, 8.648, 6.492], [4.75, 3.765, 0.014], [2.566, 5.329, 9.598], [6.569, 9.203, 5.036], [0.51, 7.543, 3.547], [6.8, 8.661, 7.91], [2.117, 1.024, 2.326], [10.435, 3.644, 4.705], [8.935, 9.512, 3.779], [9.482, 5.872, 3.345], [2.254, 3.944, 2.678], [0.845, 5.922, 1.132], [9.624, 3.604, 1.657], [6.293, 10.552, 10.115]], "Y": [[6.591, 7.665, 2.056], [0.746, 9.466, 7.204], [9.386, 1.275, 9.682], [6.762, 6.092, 5.247], [5.951, 2.948, 6.022], [1.156, 2.663, 7.577]]}}, "run_times": ["melt and quench on the learned potential PET-MAD-S 1.6 (with VASP's single points, to correct its pressure), 6 runs (98 to 103 atoms): 5,271 to 6,111 s each on 4 vCPUs (AMD EPYC).", "r²SCAN+rVV10 relaxation in VASP, 6 runs (98 to 103 atoms): 155 to 387 s each on 16 vCPUs (AMD EPYC, Intel Xeon).", "r²SCAN response to a field in VASP, 4 runs (98 to 103 atoms): 615 to 1,580 s each on 16 vCPUs (AMD EPYC, Intel Xeon).", "r²SCAN+rVV10 force constants in VASP, 4 runs (98 to 103 atoms): 318 to 571 s each on 16 vCPUs (AMD EPYC, Intel Xeon).", "r²SCAN+rVV10 elastic constants in VASP, 6 runs (98 to 103 atoms): 435 to 890 s each on 16 vCPUs (AMD EPYC, Intel Xeon).", "HSE06 levels in VASP, 4 runs (98 to 103 atoms): 90 to 156 s each on 16 vCPUs (AMD EPYC, Intel Xeon).", "r²SCAN optical spectrum in VASP, 4 runs (98 to 103 atoms): 354 to 822 s each on 16 vCPUs (AMD EPYC, Intel Xeon)."]}